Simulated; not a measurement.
{"formula": "AsPS3", "space_group": "Ima2", "property": "relaxed structure and formation energy", "method": {"name": "r²SCAN+rVV10", "program": "dft", "known_error": "On crystals of molecules or chains in our tests, it missed measured formation enthalpies by 0.07 eV per atom and volumes by 3% on average. Its competing phases and elements may have used any of our builds. Put on one zero, their energies agreed within 0.13 meV per atom in nine of ten, but about one magnetic run in fifty ended in another state."}, "notes": ["A learned potential took the relaxation's first steps, and DFT finished it. No distortion of lower symmetry was looked for, except any that an order of spins or orbitals brings, so the crystal may be unstable against one.", "The hull is built from a list of measured and predicted phases of these elements, in the same method. Most of those were relaxed by a learned potential and then loosely by DFT, which in a few left the potential's cell as it was.", "A label such as S1 counts that element's sites, in the structure's order.", "Our list of phases has no other structure of this formula, so none was compared.", "The gap in r²SCAN+rVV10 is typically 20 to 30% too narrow, by our tests."], "structure": {"cell": {"a": 13.107, "b": 6.995, "c": 7.409}, "sites": [["As", "4b", 0.25, 0.0749, 0], ["P", "4b", 0.25, 0.0968, 0.4075], ["S", "4b", 0.25, 0.6023, 0.0879], ["S", "8c", 0.1278, 0.095, 0.2215]], "relaxed_in": "r²SCAN+rVV10", "before_relaxation": {"source": "a calculated one from the Alexandria database", "space_group": "Ima2", "cell": {"a": 14.085, "b": 7.253, "c": 7.511}, "sites": [["As", "4b", 0.25, 0.0755, 0], ["P", "4b", 0.25, 0.1016, 0.4062], ["S", "4b", 0.25, 0.5894, 0.0872], ["S", "8c", 0.1359, 0.0939, 0.2213]]}}, "values": {"formation_energy_eV_per_atom": -0.067, "energy_above_hull_meV_per_atom": 155, "cohesive_energy_eV_per_atom": 3.23, "band_gap_eV": 1.8, "gap_is_direct": false, "least_direct_gap_eV": 1.83, "density_g_per_cm3": 1.98, "volume_Å3_per_atom": 33.96, "magnetic_order": "none", "dimensions_of_bonding": 1, "is_polar": true, "nearest_neighbours_Å": {"P–S": 1.93, "As–S": 2.3}, "neighbours": {"As": "2 S at 2.30 Å and 1 P at 2.40 Å", "P": "3 S (1 at 1.93 and 2 at 2.11 Å) and 1 As at 2.40 Å", "S1": "1 P at 1.93 Å", "S2": "1 P at 2.11 Å and 1 As at 2.30 Å (P–S–As 86°)"}, "lowest_mixture_of_other_formulas": [{"formula": "As2P2S7", "space_group": "P2_1/c", "share_of_atoms": 0.943, "formation_energy_eV_per_atom": -0.235, "structure_is_from": "the Materials Project"}, {"formula": "As", "share_of_atoms": 0.029}, {"formula": "P", "share_of_atoms": 0.029}], "energy_above_that_mixture_meV_per_atom": 155}, "notes_on_the_results": {"notes": ["The strongest bonds, judged by their lengths, form chains, and the shortest contact between those is As–S at 3.37 Å.", "The formation energy is relative to grey As, black P (measured enthalpies usually start from red P or else from white P, which lies higher) and orthorhombic S₈.", "No moments survive from a start with parallel spins.", "The band gap is indirect, from Γ to the zone-boundary point k = (1, 0, 0). The least direct gap lies at the zone-boundary point k = (1, 0, 0). Here k is in the reciprocal axes of the conventional cell."]}, "run_times": {"relaxation_and_ground_state": ["The learned potential PET-MAD, first guess at the structure, which DFT may not use (10 atoms): 15 s on 4 vCPUs (AMD EPYC).", "r²SCAN+rVV10 single point (10 atoms, 32 k-points, spin-polarised): 11 s on 4 vCPUs (AMD EPYC).", "r²SCAN+rVV10 relaxation, 2 runs (10 atoms, 32 k-points): 11 s (2 steps) and 32 s (10 steps) on 4 vCPUs (AMD EPYC).", "r²SCAN+rVV10 relaxation (10 atoms, 135 k-points, 2 steps): 8 s on 16 vCPUs (AMD EPYC).", "r²SCAN+rVV10 single point with band energies (10 atoms, 32 k-points, bands at 46 k-points): 6 s on 16 vCPUs (AMD EPYC).", "r²SCAN+rVV10 single point with band energies (10 atoms, 32 k-points, bands at 8 k-points): 14 s on 4 vCPUs (AMD EPYC).", "Together these used 9.3 vCPU-minutes."]}}